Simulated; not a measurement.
{"series": "Core levels after adsorption of the monoaminosilanes on amorphous HfO₂ with 6.7 OH per nm²", "what_changes": "the amino group", "about": "These values are gathered from the members' own records, and the series may have further members that aren't given here. A pair of members is compared in the methods that have both. The methods disagree on it if two put it in opposite orders, each by more than any stated margin, and it's otherwise too close to tell if one is within that margin. Signs are counted likewise. A percentage is null where the mean size is within the margin. Agreement between methods doesn't show that they're right.", "quantities": [{"quantity": "Si 2p3/2 binding energy from the clean face's vacuum level, in eV", "methods_and_checks": ["Plane-wave PAW DFT in VASP 6.6.1, as the difference of total energies with and without a core hole, corrected on a surface for the hole's periodic images. Each functional takes the same structure, which r²SCAN+rVV10 in our DFT code relaxed, mostly from a learned potential's proposal. Each element's binding energies are tied to one measured line, so the functionals' agreement on their size shows little, and it's their changes between members that test them. The runs have a frozen core, and on our test molecules r²SCAN's 2p shifts of Al, Si, P and S were on average 6 to 7% larger than all-electron PySCF's, by up to 0.6 eV, and some metals' were off by as large a share or more. A small shift whose initial- and final-state parts nearly cancel can be off by a larger one. A member with unlike atoms of an element gives the sort that its note names. Unless the quantity names an element, that atom can be of another element from one member to the next, as the one that binds comes first. Outside metals each face has its own zero, its vacuum level, so a change of binding energy between faces includes that of their potentials, and spectra wouldn't show it as it stands. Members can differ in their site and coverage, and their own records have the known errors."], "members": [{"member": "SiH3(NMe2)", "note": "2p3/2 of Si in SiH3(NMe2), bonded to 3 H and N; its sort is unchecked against measurements", "r²SCAN": 105.93, "HSE06": 105.98, "PBEsol": 105.82}, {"member": "SiH3(NEt2)", "note": "2p3/2 of Si in SiH3(NEt2), bonded to 3 H and N; its sort is unchecked against measurements", "r²SCAN": 105.71, "HSE06": 105.77, "PBEsol": 105.59}, {"member": "SiH3(NiPr2)", "note": "2p3/2 of Si in SiH3(NiPr2), bonded to 3 H and N; its sort is unchecked against measurements", "r²SCAN": 105.65, "HSE06": 105.72, "PBEsol": 105.51}], "agreement": {"margin": 0.1, "all methods": {"on_each_member's_sign": {"agree": 3, "disagree": 0}, "on_each_pair's_order": {"agree": 2, "disagree": 0, "too_close_to_tell": 1}}, "HSE06 against r²SCAN": {"on_each_member's_sign": {"agree": 3, "disagree": 0}, "on_each_pair's_order": {"agree": 2, "disagree": 0, "too_close_to_tell": 1}, "mean_difference": 0.06, "mean_absolute_difference_as_percent_of_the_mean_size": 0.1, "mean_absolute_difference_in_changes_between_members_as_percent_of_their_mean_size": 7.1}, "PBEsol against r²SCAN": {"on_each_member's_sign": {"agree": 3, "disagree": 0}, "on_each_pair's_order": {"agree": 2, "disagree": 0, "too_close_to_tell": 1}, "mean_difference": -0.123, "mean_absolute_difference_as_percent_of_the_mean_size": 0.1, "mean_absolute_difference_in_changes_between_members_as_percent_of_their_mean_size": 10.7}}}, {"quantity": "shift of the named atom's line from the free molecule's, in eV", "methods_and_checks": ["Plane-wave PAW DFT in VASP 6.6.1, as the difference of total energies with and without a core hole, corrected on a surface for the hole's periodic images. Each functional takes the same structure, which r²SCAN+rVV10 in our DFT code relaxed, mostly from a learned potential's proposal. Each element's binding energies are tied to one measured line, so the functionals' agreement on their size shows little, and it's their changes between members that test them. The runs have a frozen core, and on our test molecules r²SCAN's 2p shifts of Al, Si, P and S were on average 6 to 7% larger than all-electron PySCF's, by up to 0.6 eV, and some metals' were off by as large a share or more. A small shift whose initial- and final-state parts nearly cancel can be off by a larger one. A member with unlike atoms of an element gives the sort that its note names. Unless the quantity names an element, that atom can be of another element from one member to the next, as the one that binds comes first. Outside metals each face has its own zero, its vacuum level, so a change of binding energy between faces includes that of their potentials, and spectra wouldn't show it as it stands. Members can differ in their site and coverage, and their own records have the known errors."], "members": [{"member": "SiH3(NMe2)", "note": "2p3/2 of Si in SiH3(NMe2), bonded to 3 H and N; counted from free SiH3(NMe2)'s Si bonded to 3 H and N; its sort is unchecked against measurements", "r²SCAN": -0.78, "HSE06": -0.75, "PBEsol": -0.86}, {"member": "SiH3(NEt2)", "note": "2p3/2 of Si in SiH3(NEt2), bonded to 3 H and N; counted from free SiH3(NEt2)'s Si bonded to 3 H and N; its sort is unchecked against measurements", "r²SCAN": -0.84, "HSE06": -0.8, "PBEsol": -0.93}, {"member": "SiH3(NiPr2)", "note": "2p3/2 of Si in SiH3(NiPr2), bonded to 3 H and N; counted from free SiH3(NiPr2)'s Si bonded to 3 H and N; its sort is unchecked against measurements", "r²SCAN": -0.76, "HSE06": -0.72, "PBEsol": -0.87}], "agreement": {"margin": 0.1, "all methods": {"on_each_member's_sign": {"agree": 3, "disagree": 0}, "on_each_pair's_order": {"agree": 0, "disagree": 0, "too_close_to_tell": 3}}, "HSE06 against r²SCAN": {"on_each_member's_sign": {"agree": 3, "disagree": 0}, "on_each_pair's_order": {"agree": 0, "disagree": 0, "too_close_to_tell": 3}, "mean_difference": 0.0367, "mean_absolute_difference_as_percent_of_the_mean_size": 4.6, "mean_absolute_difference_in_changes_between_members_as_percent_of_their_mean_size": null}, "PBEsol against r²SCAN": {"on_each_member's_sign": {"agree": 3, "disagree": 0}, "on_each_pair's_order": {"agree": 0, "disagree": 0, "too_close_to_tell": 3}, "mean_difference": -0.0933, "mean_absolute_difference_as_percent_of_the_mean_size": 11.8, "mean_absolute_difference_in_changes_between_members_as_percent_of_their_mean_size": null}}}, {"quantity": "N 1s binding energy from the clean face's vacuum level, in eV", "methods_and_checks": ["Plane-wave PAW DFT in VASP 6.6.1, as the difference of total energies with and without a core hole, corrected on a surface for the hole's periodic images. Each functional takes the same structure, which r²SCAN+rVV10 in our DFT code relaxed, mostly from a learned potential's proposal. Each element's binding energies are tied to one measured line, so the functionals' agreement on their size shows little, and it's their changes between members that test them. The runs have a frozen core, and on our test molecules r²SCAN's 2p shifts of Al, Si, P and S were on average 6 to 7% larger than all-electron PySCF's, by up to 0.6 eV, and some metals' were off by as large a share or more. A small shift whose initial- and final-state parts nearly cancel can be off by a larger one. A member with unlike atoms of an element gives the sort that its note names. Unless the quantity names an element, that atom can be of another element from one member to the next, as the one that binds comes first. Outside metals each face has its own zero, its vacuum level, so a change of binding energy between faces includes that of their potentials, and spectra wouldn't show it as it stands. Members can differ in their site and coverage, and their own records have the known errors."], "members": [{"member": "SiH3(NMe2)", "note": "1s of N in SiH3(NMe2), bonded to 2 C and Si, and to Hf of the surface; its sort is unchecked against measurements", "r²SCAN": 403.88, "HSE06": 403.96, "PBEsol": 403.96}, {"member": "SiH3(NEt2)", "note": "1s of N in SiH3(NEt2), bonded to 2 C and Si, and to Hf of the surface; its sort is unchecked against measurements", "r²SCAN": 403.53, "HSE06": 403.61, "PBEsol": 403.62}, {"member": "SiH3(NiPr2)", "note": "1s of N in SiH3(NiPr2), bonded to 2 C and Si; its sort is unchecked against measurements", "r²SCAN": 402.97, "HSE06": 403.04, "PBEsol": 403.06}], "agreement": {"margin": 0.1, "all methods": {"on_each_member's_sign": {"agree": 3, "disagree": 0}, "on_each_pair's_order": {"agree": 3, "disagree": 0}}, "HSE06 against r²SCAN": {"on_each_member's_sign": {"agree": 3, "disagree": 0}, "on_each_pair's_order": {"agree": 3, "disagree": 0}, "mean_difference": 0.0767, "mean_absolute_difference_as_percent_of_the_mean_size": 0.0, "mean_absolute_difference_in_changes_between_members_as_percent_of_their_mean_size": 1.1}, "PBEsol against r²SCAN": {"on_each_member's_sign": {"agree": 3, "disagree": 0}, "on_each_pair's_order": {"agree": 3, "disagree": 0}, "mean_difference": 0.0867, "mean_absolute_difference_as_percent_of_the_mean_size": 0.0, "mean_absolute_difference_in_changes_between_members_as_percent_of_their_mean_size": 1.1}}}, {"quantity": "C 1s binding energy from the clean face's vacuum level, in eV", "methods_and_checks": ["Plane-wave PAW DFT in VASP 6.6.1, as the difference of total energies with and without a core hole, corrected on a surface for the hole's periodic images. Each functional takes the same structure, which r²SCAN+rVV10 in our DFT code relaxed, mostly from a learned potential's proposal. Each element's binding energies are tied to one measured line, so the functionals' agreement on their size shows little, and it's their changes between members that test them. The runs have a frozen core, and on our test molecules r²SCAN's 2p shifts of Al, Si, P and S were on average 6 to 7% larger than all-electron PySCF's, by up to 0.6 eV, and some metals' were off by as large a share or more. A small shift whose initial- and final-state parts nearly cancel can be off by a larger one. A member with unlike atoms of an element gives the sort that its note names. Unless the quantity names an element, that atom can be of another element from one member to the next, as the one that binds comes first. Outside metals each face has its own zero, its vacuum level, so a change of binding energy between faces includes that of their potentials, and spectra wouldn't show it as it stands. Members can differ in their site and coverage, and their own records have the known errors."], "members": [{"member": "SiH3(NMe2)", "note": "1s of C in SiH3(NMe2), bonded to 3 H and N; its sort is unchecked against measurements", "r²SCAN": 290.48, "HSE06": 290.53, "PBEsol": 290.38}, {"member": "SiH3(NEt2)", "note": "1s of C in SiH3(NEt2), bonded to 2 H, N and C; its sort is unchecked against measurements", "r²SCAN": 290.4, "HSE06": 290.46, "PBEsol": 290.34}, {"member": "SiH3(NiPr2)", "note": "1s of C in SiH3(NiPr2), bonded to H, N and 2 C; its sort is unchecked against measurements", "r²SCAN": 290.55, "HSE06": 290.61, "PBEsol": 290.53}], "agreement": {"margin": 0.1, "all methods": {"on_each_member's_sign": {"agree": 3, "disagree": 0}, "on_each_pair's_order": {"agree": 1, "disagree": 0, "too_close_to_tell": 2}}, "HSE06 against r²SCAN": {"on_each_member's_sign": {"agree": 3, "disagree": 0}, "on_each_pair's_order": {"agree": 1, "disagree": 0, "too_close_to_tell": 2}, "mean_difference": 0.0567, "mean_absolute_difference_as_percent_of_the_mean_size": 0.0, "mean_absolute_difference_in_changes_between_members_as_percent_of_their_mean_size": 6.7}, "PBEsol against r²SCAN": {"on_each_member's_sign": {"agree": 3, "disagree": 0}, "on_each_pair's_order": {"agree": 1, "disagree": 0, "too_close_to_tell": 2}, "mean_difference": -0.06, "mean_absolute_difference_as_percent_of_the_mean_size": 0.0, "mean_absolute_difference_in_changes_between_members_as_percent_of_their_mean_size": 53.3}}}, {"quantity": "shift from the substrate's own line, of a surface atom that the species has changed, in eV", "methods_and_checks": ["Plane-wave PAW DFT in VASP 6.6.1, as the difference of total energies with and without a core hole, corrected on a surface for the hole's periodic images. Each functional takes the same structure, which r²SCAN+rVV10 in our DFT code relaxed, mostly from a learned potential's proposal. Each element's binding energies are tied to one measured line, so the functionals' agreement on their size shows little, and it's their changes between members that test them. The runs have a frozen core, and on our test molecules r²SCAN's 2p shifts of Al, Si, P and S were on average 6 to 7% larger than all-electron PySCF's, by up to 0.6 eV, and some metals' were off by as large a share or more. A small shift whose initial- and final-state parts nearly cancel can be off by a larger one. A member with unlike atoms of an element gives the sort that its note names. Unless the quantity names an element, that atom can be of another element from one member to the next, as the one that binds comes first. Outside metals each face has its own zero, its vacuum level, so a change of binding energy between faces includes that of their potentials, and spectra wouldn't show it as it stands. Members can differ in their site and coverage, and their own records have the known errors."], "members": [{"member": "SiH3(NMe2)", "note": "4f7/2 of surface Hf bonded to 6 O, and to N of the species; its sort is unchecked against measurements", "r²SCAN": 0.24, "HSE06": 0.26, "PBEsol": 0.21}, {"member": "SiH3(NEt2)", "note": "4f7/2 of surface Hf bonded to 6 O, and to N of the species; its sort is unchecked against measurements", "r²SCAN": 0.31, "HSE06": 0.34, "PBEsol": 0.28}, {"member": "SiH3(NiPr2)", "note": "4f7/2 of surface Hf bonded to 6 O and H; its sort is unchecked against measurements", "r²SCAN": 0.2, "HSE06": 0.23, "PBEsol": 0.17}], "agreement": {"margin": 0.1, "all methods": {"on_each_member's_sign": {"agree": 3, "disagree": 0}, "on_each_pair's_order": {"agree": 1, "disagree": 0, "too_close_to_tell": 2}}, "HSE06 against r²SCAN": {"on_each_member's_sign": {"agree": 3, "disagree": 0}, "on_each_pair's_order": {"agree": 1, "disagree": 0, "too_close_to_tell": 2}, "mean_difference": 0.0267, "mean_absolute_difference_as_percent_of_the_mean_size": 10.7, "mean_absolute_difference_in_changes_between_members_as_percent_of_their_mean_size": null}, "PBEsol against r²SCAN": {"on_each_member's_sign": {"agree": 3, "disagree": 0}, "on_each_pair's_order": {"agree": 1, "disagree": 0, "too_close_to_tell": 2}, "mean_difference": -0.03, "mean_absolute_difference_as_percent_of_the_mean_size": 12.0, "mean_absolute_difference_in_changes_between_members_as_percent_of_their_mean_size": null}}}]}